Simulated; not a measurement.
{"title": "First ligand exchange, on hydroxylated wurtzite ZnO(10-10), with 3.0 terminal OH, 3.0 bridging OH and 3.0 H₂O per nm²: SiMe₃(NMe₂) binds at O–H and loses NMe₂ as HNMe₂", "sort": "first ligand exchange", "process": "Steps of this sort occur in an inhibitor's adsorption for area-selective deposition. These molecules and this surface are one of many combinations that were calculated for comparison, and need not be a working process.", "equation": "O–H* + SiMe₃(NMe₂) → O–SiMe₃* + HNMe₂", "notation": "A star marks what is bound to the surface. Me is methyl and NMe₂ is dimethylamido.", "surface": "hydroxylated wurtzite ZnO(10-10), with 3.0 terminal OH, 3.0 bridging OH and 3.0 H₂O per nm²", "molecules": ["SiMe₃(NMe₂), (dimethylamino)trimethylsilane (DMATMS)", "HNMe₂, dimethylamine"], "series": [{"series": "on several surfaces: SiMe₃(NMe₂) binds at X–H and loses NMe₂ as HNMe₂", "what_changes": "the surface", "here": "hydroxylated wurtzite ZnO(10-10), with 3.0 terminal OH, 3.0 bridging OH and 3.0 H₂O per nm²"}, {"series": "on hydroxylated wurtzite ZnO(10-10), with 3.0 terminal OH, 3.0 bridging OH and 3.0 H₂O per nm²: a precursor of Si binds at O–H and loses NMe₂ as HNMe₂", "what_changes": "the rest of the precursor", "here": "SiMe₃(NMe₂)"}], "method": {"slab": "The slab was cut from the bulk crystal, with 4 bilayers, of which the lowest 2 are held. Water was partly split on it, at places that were sought with the learned potential PET-MAD and ranked in r²SCAN+rVV10. Its back has the same ending, which is held too. The cell has r²SCAN+rVV10's own lattice constants. For this record DFT relaxed all but the 88 held atoms of the slab's 176 (Zn₆₄H₃₂O₈₀), in a periodic cell of 12.90 by 10.39 Å at 90° (1.34 nm²) that is 32.5 Å high.", "dft": "Plane-wave PAW DFT in our DFT code, with a cutoff of 540 eV (around which the plane waves fade out), the Γ point alone, Gaussian smearing of 0.01 eV and a dipole correction. Each gas is one molecule in a box, at the same cutoff. Structures were converged on r²SCAN+rVV10's own forces, to 0.03 eV/Å unless a doubt says otherwise, by our optimiser, in which a learned potential only chooses the next point. Each energy is then a single point with a search for lower electronic states, magnetic ones included. The values in HSE06-D3(BJ), rev-vdW-DF2, RPBE and ωB97M-V are such single points on r²SCAN+rVV10's structures, and not those methods' own minima or saddles. RPBE has no dispersion term, so can put a state that dispersion binds, as it does a large adsorbed molecule, far too high.", "search": "Paths were searched with the potential PET-MAD (PET-MAD-S 1.6, learned from r²SCAN without spin), with D3(BJ) added. From 10 choices of reacting atoms it relaxed 224 poses with the bonds half made, tried to climb from 37 of them to saddles, and drove the bonds from 20 other starts, and found 29 paths, repeats included. The choices were of these sorts: at an OH bonded to one Zn, with that group's own hydrogen; at an OH₂ bonded to one Zn, with that group's own hydrogen; at an OH bonded to three Zn, with that group's own hydrogen; at an OH₂ bonded to one Zn, with the proton of a neighbour, an OH bonded to one Zn; at an OH bonded to three Zn, with the proton of a neighbour, an OH bonded to one Zn; at an OH bonded to one Zn, with the proton of a neighbour, an OH bonded to three Zn; at an OH bonded to one Zn, with the proton of a neighbour, an OH₂ bonded to one Zn. A second learned potential made 178 further searches for saddles and relaxed 200 poses of the adsorbed gas. The path that is given began as the second potential's proposal. 5 of the lowest paths were then tried in DFT. The record gives one that runs downhill from the gas if there is one, and otherwise the lowest, preferring those without side reactions. Each saddle has a negative curvature in DFT, and was followed down on both sides. A lower path, or another reaction altogether, may exist. Any barrier between the gas and the path's start wasn't searched for in DFT.", "zero_point_terms": "They are harmonic, from the vibrations of 11 atoms at and around the reacting bonds, with all the others held. Each is for r²SCAN+rVV10's own states, and needn't suit a method whose value is between others. None is given for a value whose free molecule isn't wholly among those atoms.", "warnings": "The optimiser's points go through the program's interface for dynamics, which can warn of a trajectory's energy whenever the search jumps to an unrelated structure. A real change of electronic state at a given structure shows against its single point, and is then listed as a doubt."}, "known_errors": ["This sort of step missed our check against measurements. Against 4 measured apparent activation energies, of silanes with silica's OH and of water with Al–CH₃, with zero-point terms added, r²SCAN+rVV10 was off by 0.27 eV on average (31% of their mean size), and too low in 2. On the same structures the error was 0.26 eV (30%) in HSE06-D3(BJ), 0.28 eV (33%) in rev-vdW-DF2, 0.48 eV (56%) in RPBE. Of 5 differences over 0.3 eV between those cases, r²SCAN+rVV10 had the right sign in 3, and was off by 0.45 eV (55%) on average. One reference was measured in supercritical CO₂, and one is our slope through two measured rates. No barrier of a metal precursor, or on a nitride, was checked. As a rough test of energies, one molecule's ligand exchanges in r²SCAN+rVV10 released this share of a whole cycle's measured heat, which includes the film's condensation: 72% for Al₂O₃.", "In 97 random steps of this kind, searched with one potential, a second search with twice the tries found a path more than 0.1 eV lower, or one with no barrier, in 16, where barriers averaged 0.9 eV. Three slower ones hadn't ended, and neither search can find a mechanism that wasn't among its routes.", "On our structures, mostly of non-metals, VASP's single points repeated 133 of r²SCAN+rVV10's barriers to 0.008 eV on average (1% of their mean size), and 159 reaction energies to 0.012 eV (1%). A finer k-mesh moved such values by under 0.01 eV on average (under 1%), and by 0.17 eV at most.", "Energies are electronic ones, extrapolated to no smearing, with no zero-point, thermal or entropy terms and no spin–orbit coupling. They hold for this slab and coverage, and the slab's size wasn't varied for this case."], "reacting_bonds": {"site_and_mechanism": "at an OH₂ bonded to one Zn, with that group's own hydrogen", "bonds_to_form": ["H169–N191", "Si177–O162"], "bonds_to_break": ["O162–H169"], "bonds_free_to_break_or_stay": ["Si177–N191"]}, "outcome": "Two saddles were found on the path.", "values": [{"quantity": "barrier", "definition": "The energy of saddle 1 less that of the adsorbed complex. It's the path's largest rise from a minimum to a later saddle. The path itself starts 0.13 eV above the latter, and no barrier between those two was calculated. In RPBE, another of the path's saddles or minima gives a larger value, which is the one given.", "eV": {"r²SCAN+rVV10": 0.58, "HSE06-D3(BJ)": 0.7, "rev-vdW-DF2": 0.62, "RPBE": 1.0, "ωB97M-V": 0.52}, "agreement": "The slab's 4 methods with dispersion span 0.18 eV, or 31% of r²SCAN+rVV10's value.", "zero_point_term_to_add_eV": {"r²SCAN+rVV10": 0.03}}, {"quantity": "saddle's energy from the gas", "definition": "The energy of saddle 1 less that of the reactants apart. It's negative where the saddle lies below the gas's level. In RPBE, another of the path's saddles or minima gives a larger value, which is the one given.", "eV": {"r²SCAN+rVV10": -0.2, "HSE06-D3(BJ)": -0.06, "rev-vdW-DF2": -0.05, "RPBE": 1.27, "ωB97M-V": -0.2}, "agreement": "The slab's 4 methods with dispersion agree on the sign, and span 0.15 eV, or 75% of r²SCAN+rVV10's value. RPBE, without dispersion, has the opposite sign to r²SCAN+rVV10."}, {"quantity": "reverse barrier", "definition": "The energy of saddle 1 less that of the path's end. It's the largest such rise on the way back from the path's end. In RPBE, another of the path's saddles or minima gives a larger value, which is the one given.", "eV": {"r²SCAN+rVV10": 0.73, "HSE06-D3(BJ)": 0.82, "rev-vdW-DF2": 0.65, "RPBE": 0.76, "ωB97M-V": 0.74}, "agreement": "The slab's 4 methods with dispersion span 0.17 eV, or 23% of r²SCAN+rVV10's value.", "zero_point_term_to_add_eV": {"r²SCAN+rVV10": -0.01}}, {"quantity": "largest rise", "definition": "Each method's own largest rise from one state to a later one, between the reactants and the products, among the states that it calculated. In r²SCAN+rVV10 it's from the adsorbed complex to saddle 1.", "eV": {"r²SCAN+rVV10": 0.58, "HSE06-D3(BJ)": 0.7, "rev-vdW-DF2": 0.62, "RPBE": 1.27, "ωB97M-V": 0.52}, "agreement": "The slab's 4 methods with dispersion span 0.18 eV, or 31% of r²SCAN+rVV10's value.", "zero_point_term_to_add_eV": {"r²SCAN+rVV10": 0.03}}, {"quantity": "adsorption energy", "definition": "The energy of the adsorbed complex less that of the reactants apart. It's negative where the gas binds, before it reacts. Only places near the reacting sites were searched.", "eV": {"r²SCAN+rVV10": -0.77, "HSE06-D3(BJ)": -0.76, "rev-vdW-DF2": -0.67, "RPBE": 0.26, "ωB97M-V": -0.72}, "agreement": "The slab's 4 methods with dispersion agree on the sign, and span 0.10 eV, or 13% of r²SCAN+rVV10's value. RPBE, without dispersion, has the opposite sign to r²SCAN+rVV10."}, {"quantity": "reaction energy", "definition": "The energy of the products apart less that of the reactants apart. It's negative where the step releases energy. The surface after was relaxed from this path's end, and may not be in its lowest form.", "eV": {"r²SCAN+rVV10": -0.52, "HSE06-D3(BJ)": -0.56, "rev-vdW-DF2": -0.42, "RPBE": -0.04, "ωB97M-V": -0.49}, "agreement": "The slab's 4 methods with dispersion agree on the sign, and span 0.14 eV, or 27% of r²SCAN+rVV10's value. RPBE, without dispersion, has the same sign as r²SCAN+rVV10."}, {"quantity": "reaction energy to the lowest product found", "definition": "The same equation's energy, to the lowest product of a separate search over sites and conformers, which a learned potential proposed and DFT relaxed. No path to that product was calculated. This case's series take this value. Its route or site, before it relaxed: at an OH bonded to one Zn, with that group's own hydrogen. In it O164 is bonded to Si177 and Zn149; Si177 is bonded to O164, C178, C186 and C182.", "eV": {"r²SCAN+rVV10": -0.9, "HSE06-D3(BJ)": -0.95, "rev-vdW-DF2": -0.77, "RPBE": -0.4, "ωB97M-V": -0.9}, "agreement": "The slab's 4 methods with dispersion agree on the sign, and span 0.18 eV, or 20% of r²SCAN+rVV10's value. RPBE, without dispersion, has the same sign as r²SCAN+rVV10."}, {"quantity": "reaction energy before anything leaves", "definition": "The energy of the path's end less that of the reactants apart.", "eV": {"r²SCAN+rVV10": -0.92, "HSE06-D3(BJ)": -0.89, "rev-vdW-DF2": -0.7, "RPBE": 0.51, "ωB97M-V": -0.94}, "agreement": "The slab's 4 methods with dispersion agree on the sign, and span 0.24 eV, or 26% of r²SCAN+rVV10's value. RPBE, without dispersion, has the opposite sign to r²SCAN+rVV10."}, {"quantity": "desorption energy of what leaves", "definition": "The energy of the products apart less that of the path's end. It includes the surface's relaxation afterwards, and no barrier to it was searched for.", "eV": {"r²SCAN+rVV10": 0.4, "HSE06-D3(BJ)": 0.32, "rev-vdW-DF2": 0.28, "RPBE": -0.55, "ωB97M-V": 0.45}, "agreement": "The slab's 4 methods with dispersion agree on the sign, and span 0.17 eV, or 42% of r²SCAN+rVV10's value. RPBE, without dispersion, has the opposite sign to r²SCAN+rVV10."}], "notes": ["No rate is given, since the barrier or the vibrations that were calculated don't support one."], "states": {"about": "All of these are r²SCAN+rVV10's, unless a key names another method. An atom's number is its place in the cell, and a bonded neighbour is any atom within about 1.3 times the sum of the covalent radii, which at a saddle can be a mere contact. Energies count from the surface before the step, with any arriving gas far away. An imaginary wavenumber is from DFT's curvature along a direction that the optimiser's model gave, so its size is a lower limit. Stiff vibrations are the harmonic ones above 1300 cm⁻¹, of the atoms around the reacting bonds alone. A slab's gap and edges are those of the whole thin slab at its k-points, surface states and underside included, so they aren't the material's own. Where a molecule has no bound empty level, its LUMO is a state of its box. The dipole is the whole cell's, and is positive where its positive end is on top.", "in_order": [{"state": "the surface before the step", "is": "a minimum", "lengths_Å": {"O162–H169": 1.0}, "stiff_vibrations_per_cm": [1697, 3003, 3071], "bonded_neighbours_Å": {"O162": "H169 1.00, H159 1.00, Zn141 2.02", "H169": "O162 1.00"}, "bader_charges_e": {"O162": -1.26, "H169": 0.64}, "gap_eV": {"r²SCAN+rVV10": 1.8, "HSE06-D3(BJ)": 3.14}, "band_edges_from_the_vacuum_eV": {"r²SCAN+rVV10": {"highest_filled": -5.87, "lowest_empty": -4.07}, "HSE06-D3(BJ)": {"highest_filled": -6.81, "lowest_empty": -3.67}}, "dipole_e_Å": -0.04}, {"state": "the arriving gas", "is": "a molecule of SiC₅H₁₅N", "lengths_Å": {"Si177–N191": 1.73}, "bonded_neighbours_Å": {"Si177": "N191 1.73, C182 1.87, C178 1.87, C186 1.88", "N191": "C192 1.45, C190 1.45, Si177 1.73"}, "bader_charges_e": {"Si177": 3.02, "N191": -1.51}, "homo_lumo_gap_eV": {"r²SCAN+rVV10": 4.76, "HSE06-D3(BJ)": 5.13}}, {"state": "the adsorbed complex", "is": "a minimum off the path, the lowest that was found with the gas whole, which may lie at another site", "energy_eV": -0.77, "lengths_Å": {"Si177–N191": 1.76, "N191–H173": 1.81, "Si177–H173": 2.76}, "stiff_vibrations_per_cm": [1700, 2720, 3068], "bonded_neighbours_Å": {"H173": "O164 0.99", "Si177": "N191 1.76, C182 1.86, C178 1.87, C186 1.87", "N191": "C190 1.46, C192 1.46, Si177 1.76"}, "bader_charges_e": {"H173": 0.6, "Si177": 3.01, "N191": -1.49, "sum over the atoms from the gas": 0.05}, "gap_eV": {"r²SCAN+rVV10": 1.63, "HSE06-D3(BJ)": 2.69}, "dipole_e_Å": 0.2}, {"state": "the path's start", "is": "a minimum", "energy_eV": -0.64, "lengths_Å": {"H169–N191": 1.74, "Si177–O162": 3.35, "O162–H169": 1.01, "Si177–N191": 1.76}}, {"state": "saddle 1", "is": "a saddle", "energy_eV": -0.2, "lengths_Å": {"H169–N191": 1.04, "Si177–O162": 2.53, "O162–H169": 1.86, "Si177–N191": 1.88}, "angles_deg": {"O162–H169–N191": 122, "Si177–N191–H169": 103, "H169–O162–Si177": 62, "N191–Si177–O162": 69}, "imaginary_wavenumber_per_cm": 81, "stiff_vibrations_per_cm": [1530, 3108, 3407], "bonded_neighbours_Å": {"O162": "H159 0.98, Zn141 1.91", "H169": "N191 1.04", "Si177": "C186 1.86, C182 1.86, C178 1.89, N191 1.88", "N191": "H169 1.04, C192 1.48, C190 1.49, Si177 1.88"}, "bader_charges_e": {"O162": -1.28, "H169": 0.51, "Si177": 2.97, "N191": -1.35}, "gap_eV": {"r²SCAN+rVV10": 1.81, "HSE06-D3(BJ)": 3.15}, "dipole_e_Å": 0.68}, {"state": "intermediate 1", "is": "a minimum", "energy_eV": -0.43, "lengths_Å": {"H169–N191": 1.04, "Si177–O162": 1.87, "O162–H169": 2.27, "Si177–N191": 1.97}}, {"state": "saddle 2", "is": "a saddle", "energy_eV": -0.34, "lengths_Å": {"H169–N191": 1.03, "Si177–O162": 1.79, "O162–H169": 2.29, "Si177–N191": 2.17}, "angles_deg": {"O162–H169–N191": 90, "Si177–N191–H169": 102, "H169–O162–Si177": 78, "N191–Si177–O162": 78}, "imaginary_wavenumber_per_cm": 52, "stiff_vibrations_per_cm": [1344, 1551, 3070, 3146], "bonded_neighbours_Å": {"O162": "H159 1.00, Si177 1.79, Zn141 1.99", "H169": "N191 1.03", "Si177": "O162 1.79, C182 1.89, C178 1.92, C186 1.92, N191 2.17", "N191": "H169 1.03, C192 1.47, C190 1.47, Si177 2.17"}, "bader_charges_e": {"O162": -1.43, "H169": 0.47, "Si177": 3.0, "N191": -1.19}, "gap_eV": {"r²SCAN+rVV10": 1.81, "HSE06-D3(BJ)": 3.03}, "dipole_e_Å": 0.13}, {"state": "the path's end", "is": "a minimum", "energy_eV": -0.92, "lengths_Å": {"H169–N191": 1.02, "Si177–O162": 1.7, "O162–H169": 3.0, "Si177–N191": 3.06}, "stiff_vibrations_per_cm": [1535, 3375, 3398], "bonded_neighbours_Å": {"O162": "H159 0.98, Si177 1.70, Zn141 2.02", "H169": "N191 1.02", "Si177": "O162 1.70, C178 1.86, C182 1.87, C186 1.88", "N191": "H169 1.02, C190 1.45, C192 1.45"}, "bader_charges_e": {"O162": -1.46, "H169": 0.41, "Si177": 3.03, "N191": -1.08}, "gap_eV": {"r²SCAN+rVV10": 1.32, "HSE06-D3(BJ)": 2.44}, "dipole_e_Å": 0.1}, {"state": "the surface after the step", "is": "a minimum", "lengths_Å": {"Si177–O162": 1.67}, "stiff_vibrations_per_cm": [1314, 2334], "bonded_neighbours_Å": {"O162": "H159 1.04, Si177 1.67, Zn141 2.01", "Si177": "O162 1.67, C178 1.85, C182 1.87, C186 1.87"}, "bader_charges_e": {"O162": -1.49, "Si177": 3.04}, "gap_eV": {"r²SCAN+rVV10": 1.8, "HSE06-D3(BJ)": 3.15}, "band_edges_from_the_vacuum_eV": {"r²SCAN+rVV10": {"highest_filled": -5.67, "lowest_empty": -3.86}, "HSE06-D3(BJ)": {"highest_filled": -6.6, "lowest_empty": -3.46}}, "dipole_e_Å": 0.11}, {"state": "the leaving gas", "is": "a molecule of C₂H₇N", "lengths_Å": {"H169–N191": 1.01}, "stiff_vibrations_per_cm": [1477, 3517], "bonded_neighbours_Å": {"H169": "N191 1.01", "N191": "H169 1.01, C190 1.45, C192 1.45"}, "bader_charges_e": {"H169": 0.34, "N191": -1.03}, "homo_lumo_gap_eV": {"r²SCAN+rVV10": 5.15, "HSE06-D3(BJ)": 5.61}}]}, "structures": {"about": "Positions in Å of the reacting groups and the atoms that hold them, with the vacuum along +z. The slab is periodic in its plane, so two bonded atoms may be printed a cell apart. The minima and saddles are r²SCAN+rVV10's.", "the path's start": "Zn141 4.82 7.84 17.73; H159 4.94 5.67 18.76; O162 5.00 6.56 19.25; H169 4.52 6.39 20.12; Si177 5.66 5.20 22.23; C178 5.53 4.39 23.92; H179 4.98 3.45 23.87; H180 6.53 4.16 24.31; H181 5.03 5.04 24.64; C182 6.49 4.02 21.04; H183 7.55 3.91 21.31; H184 6.44 4.39 20.02; H185 6.03 3.03 21.06; C186 6.59 6.81 22.38; H187 6.42 7.45 21.50; H188 7.66 6.63 22.47; H189 6.28 7.38 23.26; C190 3.26 4.43 21.15; N191 4.06 5.57 21.59; C192 3.24 6.52 22.35; H193 3.84 3.80 20.48; H194 2.38 4.80 20.61; H195 2.92 3.81 21.99; H196 3.84 7.38 22.65; H197 2.82 6.06 23.26; H198 2.42 6.87 21.72", "saddle 1": "Zn141 4.83 7.83 17.84; H159 4.82 5.81 18.90; O162 4.81 6.68 19.36; H169 3.33 6.32 20.44; Si177 5.23 5.95 21.75; C178 5.19 5.43 23.56; H179 4.70 4.46 23.73; H180 6.22 5.32 23.91; H181 4.71 6.16 24.22; C182 6.26 4.62 20.94; H183 7.31 4.77 21.22; H184 6.19 4.59 19.86; H185 5.97 3.64 21.34; C186 5.76 7.73 21.77; H187 6.29 8.02 20.87; H188 6.38 7.94 22.65; H189 4.89 8.38 21.82; C190 3.06 4.37 20.93; N191 3.41 5.76 21.31; C192 2.47 6.29 22.32; H193 3.64 4.10 20.04; H194 2.00 4.33 20.69; H195 3.29 3.69 21.74; H196 2.77 7.29 22.62; H197 2.46 5.64 23.19; H198 1.48 6.33 21.87", "saddle 2": "Zn141 4.83 7.83 17.78; H159 4.72 5.73 18.94; O162 4.74 6.63 19.37; H169 2.76 6.17 20.41; Si177 5.21 6.69 21.09; C178 5.00 7.09 22.96; H179 4.68 6.24 23.56; H180 5.99 7.39 23.32; H181 4.33 7.92 23.17; C182 6.36 5.20 21.18; H183 7.33 5.48 21.61; H184 6.55 4.73 20.21; H185 5.95 4.44 21.84; C186 6.07 8.38 20.75; H187 6.52 8.50 19.76; H188 6.84 8.59 21.50; H189 5.33 9.17 20.85; C190 3.32 4.30 20.87; N191 3.27 5.73 21.20; C192 2.37 5.93 22.35; H193 3.94 4.13 19.99; H194 2.32 3.91 20.67; H195 3.74 3.74 21.71; H196 2.29 6.99 22.58; H197 2.74 5.40 23.22; H198 1.37 5.56 22.10", "the path's end": "Zn141 4.85 7.86 17.63; H159 4.90 5.93 19.20; O162 5.05 6.89 19.39; H169 2.60 5.62 20.56; Si177 5.17 7.59 20.93; C178 3.56 8.41 21.36; H179 3.41 8.45 22.44; H180 3.56 9.44 21.00; H181 2.71 7.89 20.92; C182 5.92 6.38 22.14; H183 6.82 6.79 22.60; H184 6.20 5.45 21.63; H185 5.22 6.11 22.93; C186 6.40 8.98 20.68; H187 7.44 8.66 20.56; H188 6.37 9.63 21.57; H189 6.13 9.60 19.83; C190 3.69 3.96 21.08; N191 3.18 5.29 21.34; C192 2.39 5.34 22.56; H193 4.22 3.94 20.12; H194 2.90 3.19 21.05; H195 4.39 3.67 21.86; H196 1.95 6.33 22.67; H197 3.03 5.16 23.42; H198 1.58 4.60 22.58"}, "run_times": ["search for the step's paths with the learned potential PET-MAD and D3(BJ) (198 atoms): 9,445 s on 16 vCPUs (AMD EPYC).", "first guesses at the step's saddles with the learned potential PET-MAD and D3(BJ) (198 atoms): 747 s on 16 vCPUs (AMD EPYC).", "searches for saddles and their ends with a learned potential, and not DFT, 3 runs (198 atoms): 33 to 353 s each on one shared H100.", "turning groups about their bonds, with no energies: 5 s on 4 vCPUs (AMD EPYC).", "relaxations with a learned potential, and not DFT, 2 runs (188 to 198 atoms): 46 to 59 s each on one shared H100.", "checks of the proposed structures with the learned potential PET-MAD and D3(BJ), 2 runs (198 atoms): 75 to 369 s each on 8 vCPUs (AMD EPYC, Intel Xeon).", "r²SCAN+rVV10 relaxation in our DFT code, with the learned potential PET-MAD choosing the steps, 10 runs (176 to 198 atoms): 63 to 208 s each on 16 vCPUs (AMD EPYC, Intel Xeon).", "r²SCAN+rVV10 single point in our DFT code, with a search for lower electronic states, 15 runs (176 to 198 atoms): 91 to 388 s each on 16 vCPUs (AMD EPYC, AMD EPYC 9R45, Intel Xeon, Intel Xeon 6975P-C).", "r²SCAN+rVV10 relaxation of a molecule in our DFT code, with the learned potential PET-MAD choosing the steps, 3 runs (10 to 22 atoms): 21 to 37 s each on 8 vCPUs (AMD EPYC).", "r²SCAN+rVV10 single point of a molecule in our DFT code, with a search for lower electronic states, 3 runs (10 to 22 atoms): 19 to 52 s each on 8 vCPUs (AMD EPYC).", "r²SCAN+rVV10 search for saddles and their ends in our DFT code, with the learned potential PET-MAD choosing the steps, 2 runs (198 atoms): 2,304 to 3,190 s each on 16 vCPUs (AMD EPYC, Intel Xeon).", "search for the lowest product with the learned potential PET-MAD and D3(BJ) (198 atoms): 777 s on 16 vCPUs (Intel Xeon).", "rev-vdW-DF2 single point in our DFT code, with a search for lower electronic states, 2 runs (176 to 188 atoms): 49 to 229 s each on 16 vCPUs (AMD EPYC, Intel Xeon).", "RPBE single point in our DFT code, with a search for lower electronic states, 2 runs (176 to 188 atoms): 50 to 90 s each on 16 vCPUs (AMD EPYC).", "HSE06-D3(BJ) single point in our DFT code, with a search for lower electronic states, 2 runs (176 to 188 atoms): 21 to 28 s each on one H100.", "ωB97M-V single point in our DFT code, with a search for lower electronic states, 2 runs (176 to 188 atoms): 39 to 49 s each on one H100.", "rev-vdW-DF2 single point of a molecule in our DFT code, with a search for lower electronic states, 2 runs (10 to 22 atoms): 15 to 30 s each on 8 vCPUs (AMD EPYC).", "RPBE single point of a molecule in our DFT code, with a search for lower electronic states, 2 runs (10 to 22 atoms): 8 to 18 s each on 8 vCPUs (AMD EPYC).", "HSE06-D3(BJ) single point of a molecule in our DFT code, with a search for lower electronic states (22 atoms): 15 s on one H200.", "ωB97M-V single point of a molecule in our DFT code, with a search for lower electronic states (22 atoms): 19 s on one H200.", "HSE06-D3(BJ) single point of a molecule in our DFT code, with a search for lower electronic states (10 atoms): 19 s on 8 vCPUs (AMD EPYC).", "ωB97M-V single point of a molecule in our DFT code, with a search for lower electronic states (10 atoms): 45 s on 8 vCPUs (AMD EPYC).", "rev-vdW-DF2 single points on 5 structures in our DFT code, with a search for lower electronic states (198 atoms): 377 s on 16 vCPUs (AMD EPYC).", "RPBE single points on 5 structures in our DFT code, with a search for lower electronic states (198 atoms): 396 s on 16 vCPUs (Intel Xeon).", "HSE06-D3(BJ) single points on 5 structures in our DFT code, with a search for lower electronic states (198 atoms): 100 s on one H100.", "ωB97M-V single points on 5 structures in our DFT code, with a search for lower electronic states (198 atoms): 199 s on one H100.", "r²SCAN+rVV10 force constants by finite differences in our DFT code, 6 runs (176 to 198 atoms): 602 to 2,499 s each on 16 vCPUs (AMD EPYC, AMD EPYC 9755, Intel Xeon).", "r²SCAN+rVV10 force constants by finite differences in our DFT code, 2 runs (10 to 22 atoms): 69 to 278 s each on 8 vCPUs (AMD EPYC)."]}